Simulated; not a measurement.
{"formula": "ScCo2Al", "space_group": "Pmma", "property": "magnetocrystalline anisotropy and orbital moments", "method": {"name": "r²SCAN with spin–orbit coupling, in the projected form, by second variation, summed by tetrahedra, without the spins' canting", "program": "dft", "known_error": "On 20 ferromagnetic metals in our tests, given their measured structures and orders, it had the measured easy direction for 16 and the anisotropy constant within a factor of two for 10, but another order can reverse its sign. r²SCAN has no unique form for spins that can tilt. On 60 random magnets with small cells, in the DFT code but with smearing, older PAW data and coarser k-meshes, the spin–orbit part in its multicollinear form, which we trust less, differed from the projected form's by a median of 21%, and had the other sign for 6."}, "notes": ["The anisotropy field is 2K/M, the magnetic hardness is √(K/μ₀M²), and the bound on the energy product is for a coercivity as large as that field.", "The anisotropy is for 0 K, and includes the dipolar energy. We haven't tested the orbital moments against measurements.", "An element's sites are numbered as they come in the structure.", "The remaining notes are on the crystal's structure and ground state.", "r²SCAN puts the magnetic metals Cr, Fe and Co too low in energy beside many of their compounds, so one that has been made can seem unstable, most of all where that element is among its competing phases.", "r²SCAN can give a metal moments that are too large, or that the real one lacks, and can choose the wrong order."], "caution": "The crystal's structure or ground state is in some doubt; see the notes after the results.", "values": {"anisotropy_constant_MJ_per_m3": 1.15, "anisotropy_energy_meV_per_magnetic_atom": 0.22, "easy_axis": "b", "direction_is_clear_of_the_k_point_error": true, "anisotropy_field_T": 5.2, "magnetic_hardness_parameter": 2.17, "bound_on_the_energy_product_kJ_per_m3": 61, "spin_magnetisation_T": 0.56, "orbital_moments_μB": {"spins along b": {"Sc": -0.019, "Co1": 0.078, "Co2": 0.087, "Al": -0.002}, "spins along a": {"Sc": -0.011, "Co1": 0.073, "Co2": 0.066, "Al": -0.003}}}, "structure": {"cell": {"a": 4.662, "b": 3.96, "c": 6.484}, "sites": [["Sc", "2e", 0.25, 0, 0.3059], ["Co", "2b", 0, 0.5, 0], ["Co", "2e", 0.25, 0, 0.8864], ["Al", "2f", 0.25, 0.5, 0.6459]], "relaxed_in": "r²SCAN", "starting_structure": "a guess, made by putting other elements into a known structure and scaling its cell"}, "ground_state": {"method": "r²SCAN", "program": "dft", "energy_above_hull_meV_per_atom": 95, "magnetic_order": "ferromagnetic", "kind_of_order_is_decided_in_this_method": false}, "notes_on_the_results": {"notes": ["Spin–orbit coupling is added to the collinear state by second variation. In r²SCAN the spin moments within atomic spheres are Sc −0.16, Co1 1.84, Co2 1.51 μB.", "The easiest direction is b. Spins along a cost 0.215 meV per magnetic atom more, and along c, the hardest, 0.220. The barrier between the first two is K = 1.15 MJ/m³, to within about 0.03 from the k-points and how they are summed.", "In meV per magnetic atom, the energy along a less that along b is made of +0.206 from spin–orbit coupling in second variation with smearing, +0.008 from removing the smearing and +0.001 from the dipolar fields between the atoms (without a sample's shape). Half the change in each element's spin–orbit energy is Sc +0.009, Co +0.194, Al −0.001. That splits what two elements cause together equally between them, and would add up to the first part if second order were exact.", "Orbital moments are means over a site's atoms, projected on orthogonalised (Löwdin) atomic orbitals, in second variation, and positive where parallel to the atom's spin.", "The dipolar part is summed over the spin density of the run without spin–orbit coupling. It leaves out each atom's field on itself, taking an atom to be all the points that lie nearest to it. With touching spheres as the atoms, it would be +0.002 meV per magnetic atom, in place of +0.001.", "In its projected form, r²SCAN sees the spin density only along the direction that is being tested, so a tilt of the spins away from that direction has no exchange field. Symmetry lets the spins cant when they lie along some of these directions. The projected form leaves out the energy of that canting, which can exceed the whole anisotropy, and reverse its sign.", "The finest k-mesh has 3,200 points. The directions' energies are summed on it by tetrahedra, which have no smearing but converge more slowly with the k-mesh. The density, the spin and orbital moments and the elements' shares have a Gaussian smearing of 0.1 eV. The PAW data and the cutoff, of 561 eV, are the defaults of the DFT code.", "The remaining notes are on the crystal's structure and ground state.", "Another structure of this formula, one from the Materials Project in space group Fm-3m, lies 90 meV per atom below the crystal.", "The magnetic order is undecided, since the lowest states are too close to rank with confidence."]}, "run_times": {"this_property": ["r²SCAN single point (8 atoms, 400 k-points, spin-polarised): 63 s on 4 vCPUs (Intel Xeon).", "NumPy and SciPy, dipolar sum over the spin density: 8 s on 4 vCPUs (Intel Xeon).", "r²SCAN single point with force-theorem magnetic anisotropy, continued from the converged state (8 atoms, 400 k-points, 3,200-point k-mesh for the non-self-consistent bands, spin-polarised): 8.5 min on 4 vCPUs (Intel Xeon).", "Together these used 39 vCPU-minutes."]}}